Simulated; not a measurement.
{"material": "Pnma Co₂Si(001) on Fm-3m BaO(100)", "family": "metals on semiconductors and insulators", "design": {"substrate": "BaO", "film": "Co2Si", "fit": 1}, "method": "One abrupt interface between two stoichiometric slabs in vacuum, at 0 K, with the film strained to the substrate. Indices are on the axes of each space group's standard setting. Each crystal was relaxed beforehand in r²SCAN+rVV10 in VASP. The learned potential PET-MAD ranked its faces and endings, and with D3 chose the arrangement, and but for magnetic metals and some other magnets set the film's thinning and inner displacements and each slab's far face, which DFT holds as they are. r²SCAN+rVV10 in our DFT code (PAW, 480 eV, dipole correction) relaxed up to 6 Å on each side of the interface, and the same atoms of each slab alone, for up to three pairs of endings. The values are those of the pair with the highest work of separation less the cost of its two cuts, which is the potential's less what the bare slabs gain in DFT. Band edges are those of the unstrained bulk crystals in HSE06, plus any spin–orbit shift from r²SCAN in VASP, lined up by the atoms' potentials in each slab's middle, and followed to the interface along any field there.", "check_against_measurements": {"summary": "The barriers were compared with published measurements on 249 pairs, whatever face was measured and with a pair's two barriers related by its measured gap, and were 0.45 eV off for electrons and 0.53 for holes (root mean square), with the largest misses on wide gaps. Their differences between two substrates under one metal beat predicting none, though for electrons only narrowly without the gaps of over 5 eV, but those between two metals on one substrate didn't: they were 0.44 eV off against 0.38, though 70% of those measured at 0.2 eV or more had the right sign. The works were compared with those of 62 pairs, mostly from liquid drops on ceramics or glass and then raised by 28% (the median by which the solid metals' calculated surface energies exceed their liquids' measured surface tensions), and were 0.76 J/m² too high on average, most of all on nitrides, SiC and diamond, and their differences were worse than predicting none (1.04 against 0.54 J/m²). The dipole is unchecked. Where two metals' barriers were calculated to differ by 0.65 eV or more, the measured difference was typically a third of that, so a ranking of metals is the calculation's, and may not hold in real contacts. The 25 electron barriers that were calculated at 0.6 eV or less, with 1.5 eV or more for holes, were 0.5 eV too low on average. About a fifth of the library was added after this comparison: most of its magnets, ordered alloys and semimetals, every crystal of over 24 atoms, and those with Pr, Nd or a noble gas. Eleven electron barriers with those metals, seven of them Cr's, were then 0.77 eV off, or 0.43 without Cr on BN, which was 2.2 eV too low. Three more were stopped unfinished.", "properties": {"electron barrier": {"bar": "missed, with an error in a change of substrate of 0.63 eV, against a bar of 0.40 and 1.31 for predicting no change", "least_change_taken_as_resolved": "0.65 eV"}, "hole barrier": {"bar": "missed, with an error in a change of substrate of 0.80 eV, against a bar of 0.40 and 1.71 for predicting no change", "least_change_taken_as_resolved": "0.8 eV"}}, "failed": {"a barrier's change between two metals on one substrate": "an error of 0.44 eV, against a bar of 0.40 and 0.38 for predicting no change", "work of separation": "an error in a change of 1.04 J/m², against a bar of 0.45 and 0.54 for predicting no change"}}, "known_limit": "Against measurements of liquid metals on crystals with a gap, this method's works of separation did worse than predicting no change. They are those of ideal, clean faces, and can be many times the measured ones, above all on diamond, SiC and nitrides. Our DFT code often warns that a k-mesh, which is shifted off Γ, lacks the crystal's symmetry. For 107 bulk crystals with that warning, the HSE06 gaps were within 0.1 eV of VASP's. Its effect on the slabs is untested.", "warnings": ["Co₂Si is taken to have no magnetic order, and so has no spin here, whether or not r²SCAN would give it a moment.", "Nothing tests how far the two crystals would react in time, or whether this interface could be grown. Other faces, endings or oxygen contents can give very different values."], "substrate": {"formula": "BaO", "space_group": "Fm-3m", "lattice_lengths_A": [5.516, 5.516, 5.516], "face": "(100)", "cells_in_the_ending": 1, "outer_planes_before_relaxing": "BaO, BaO at 2.8 Å", "on_the_relaxed_bare_face": "each element's outermost atom lies at a depth of 0.0 Å for Ba and 0.1 Å for O", "hse06_gap_eV": 3.23, "r2scan_rvv10_gap_without_spin_orbit_coupling_eV": 2.27, "spin_orbit_coupling_included": true, "bare_ionisation_energy_eV": 4.07, "bare_electron_affinity_eV": 0.85}, "film": {"formula": "Co2Si", "space_group": "Pnma", "lattice_lengths_A": [4.798, 3.659, 6.982], "face": "(001)", "cells_in_the_ending": 1, "outer_planes_before_relaxing": "CoSi, Co at 1.1 Å, Co at 1.5 Å, CoSi at 2.4 Å", "on_the_relaxed_bare_face": "each element's outermost atom lies at a depth of 0.0 Å for Co and 0.1 Å for Si", "note": "The lattice lengths are the unstrained crystal's, and the bare levels the strained film's.", "bare_work_function_eV": 4.91}, "fit": "6 cells of Co₂Si(001) on 7 of BaO(100), with [120] along [01-3], in 106.5 Å² and 242 atoms; the film is strained by +4.4% and −3.2% in the plane and −0.5% along its normal", "values": {"electron_barrier_eV": 1.65, "hole_barrier_eV": 1.58, "work_of_separation_J_per_m2": 0.93, "shortest_distance_across_A": 1.79, "interface_dipole_eV": 2.42}, "standard_errors": {}, "definitions": {"electron_barrier_eV": "The substrate's conduction edge less the Fermi level.", "hole_barrier_eV": "The Fermi level less the substrate's valence edge.", "work_of_separation_J_per_m2": "The energy to part the interface into two relaxed slabs, with the film still strained.", "shortest_distance_across_A": "The shortest distance between an atom of the substrate and one of the film.", "interface_dipole_eV": "How far joining raises the film's levels against the substrate's, from where a common vacuum level puts them."}, "search": ["the learned potential PET-MAD, with D3's dispersion, relaxed 32 placings, and has a work of separation of 1.06 J/m² for this one", "BaO ends, before relaxing and in one cell of its face, in BaO, BaO at 2.8 Å", "Co₂Si ends, before relaxing and in one cell of its face, in CoSi, Co at 1.1 Å, Co at 1.5 Å, CoSi at 2.4 Å"], "other_endings": [], "bonding": "shortest distance across 1.79 Å (Co–O, the film's atom first); contacts within 1.17 times their covalent radii and 0.7 Å of both atoms' shortest: Co–O 1.9 per nm² at 1.79–1.81 Å, Co–Ba 7.5 per nm² at 3.04–3.86 Å, Si–Ba 6.6 per nm² at 3.22–3.70 Å", "structure": {"cell_A": [[3.901, 7.801, 0.0], [-11.702, 3.901, 0.0], [0.0, 0.0, 46.08]], "symbols": "Ba O Ba O Ba O Ba O Ba O Ba O Ba O Ba O Ba O Ba O Ba O Ba O Ba O Ba O Ba O Ba O Ba O Ba O Ba O Ba O Ba O Ba O Ba O Ba O Ba O Ba O Ba O Ba O Ba O Ba O Ba O Ba O Ba O Ba O Ba O Ba O Ba O Ba O Ba O Ba O Ba O Ba O Ba O Ba O Ba O Ba O Ba O Ba O Ba O Co Si Co Co Si Co Co Si Co Co Si Co Co Si Co Co Si Co Co Si Co Co Si Co Co Si Co Co Si Co Co Si Co Co Si Co Co Si Co Co Si Co Co Si Co Co Si Co Co Si Co Co Si Co Co Si Co Co Si Co Co Si Co Co Si Co Co Si Co Co Si Co Co Si Co Co Si Co Co Si Co Co Si Co Co Si Co Co Si Co Co Si Co Co Si Co Co Si Co Co Si Co Co Si Co Co Si Co Co Si Co Co Si Co Co Si Co Co Si Co Co Si Co Co Si Co Co Si Co Co Si Co Co Si Co Co Si Co Co Si Co Co Si Co", "substrate_atoms": 98, "positions_from_the_learned_potential_A": [[-7.8, 7.8, 7.07], [-5.86, 5.84, 7.21], [-5.85, 5.85, 9.8], [-7.81, 7.81, 9.74], [-7.8, 7.8, 12.58], [-5.85, 5.85, 12.58], [-5.85, 5.85, 15.34], [-7.8, 7.8, 15.34], [-7.8, 7.8, 18.09], [-5.85, 5.85, 18.09], [-5.85, 5.83, 20.8], [-7.8, 7.8, 20.88], [-7.83, 3.8, 23.82], [-6.08, 5.94, 24.29], [-7.8, 11.7, 7.07], [-5.86, 9.74, 7.21], [-5.85, 9.76, 9.8], [-0.01, 0.0, 9.74], [-7.8, 11.7, 12.58], [-5.85, 9.75, 12.58], [-5.85, 9.75, 15.34], [-7.8, 11.7, 15.34], [3.9, 7.8, 18.09], [-5.85, 9.75, 18.09], [-5.83, 9.78, 20.87], [3.84, 7.76, 20.86], [-7.82, 7.78, 23.57], [-5.8, 9.77, 23.37], [-3.9, 7.8, 7.07], [-1.96, 5.84, 7.21], [-1.95, 5.85, 9.8], [-3.91, 7.81, 9.74], [-3.9, 7.8, 12.58], [-1.95, 5.85, 12.58], [-1.95, 5.85, 15.34], [-3.9, 7.8, 15.34], [-3.9, 7.8, 18.09], [-1.95, 5.85, 18.09], [-1.96, 5.86, 20.87], [-3.97, 7.75, 20.89], [-3.68, 3.85, 23.74], [-1.97, 5.89, 23.42], [-7.8, 3.9, 7.07], [-1.96, 9.74, 7.21], [-5.85, 1.95, 9.8], [-7.81, 3.9, 9.74], [-7.8, 3.9, 12.58], [-1.95, 9.75, 12.58], [-1.95, 9.75, 15.34], [-7.8, 3.9, 15.34], [-7.8, 3.9, 18.09], [-1.95, 9.75, 18.09], [-5.85, 1.96, 20.88], [-7.73, 3.95, 20.86], [-3.94, 7.86, 23.7], [-1.96, 9.71, 23.39], [-0.0, 3.9, 7.07], [-9.76, 5.84, 7.21], [-9.75, 5.85, 9.8], [-0.01, 3.9, 9.74], [-0.0, 3.9, 12.58], [-9.75, 5.85, 12.58], [-9.75, 5.85, 15.34], [-0.0, 3.9, 15.34], [-0.0, 3.9, 18.09], [-9.75, 5.85, 18.09], [-9.77, 5.81, 20.85], [0.07, 3.97, 20.88], [-11.64, 4.0, 23.77], [-9.76, 5.89, 23.35], [-0.0, 7.8, 7.07], [1.95, 5.84, 7.21], [1.95, 5.85, 9.8], [-0.01, 7.81, 9.74], [-0.0, 7.8, 12.58], [1.95, 5.85, 12.58], [1.95, 5.85, 15.34], [-0.0, 7.8, 15.34], [-0.0, 7.8, 18.09], [1.95, 5.85, 18.09], [1.95, 5.87, 20.81], [0.06, 7.75, 20.91], [0.03, 3.88, 23.64], [2.15, 5.82, 24.24], [-3.9, 3.9, 7.07], [-1.96, 1.94, 7.21], [-1.95, 1.95, 9.8], [-3.91, 3.9, 9.74], [-3.9, 3.9, 12.58], [-1.95, 1.95, 12.58], [-1.95, 1.95, 15.34], [-3.9, 3.9, 15.34], [-3.9, 3.9, 18.09], [-1.95, 1.95, 18.09], [-1.96, 1.92, 20.87], [-3.95, 3.96, 20.91], [-0.23, 7.83, 23.79], [-1.87, 2.07, 23.38], [-1.08, 1.25, 39.01], [-2.36, 3.16, 38.91], [1.83, 7.12, 38.16], [-3.4, 1.29, 37.79], [-1.2, 1.39, 36.85], [-2.51, 3.39, 36.63], [1.43, 7.64, 35.79], [-3.79, 1.88, 35.53], [-1.62, 1.98, 34.69], [-2.91, 3.92, 34.26], [1.39, 7.75, 33.49], [-3.78, 1.81, 33.23], [-1.21, 1.45, 32.31], [-2.48, 3.3, 32.05], [1.82, 7.14, 31.29], [-3.39, 1.28, 30.87], [-1.18, 1.38, 30.02], [-2.54, 3.42, 29.77], [1.41, 7.69, 28.95], [-3.81, 1.87, 28.75], [-1.62, 1.99, 27.78], [-2.95, 3.96, 27.36], [1.27, 7.94, 26.73], [-3.94, 2.01, 26.61], [-9.53, 7.1, 39.01], [0.89, 5.11, 38.91], [-10.52, 5.17, 38.16], [-0.15, 3.24, 37.79], [-9.66, 7.24, 36.85], [0.74, 5.34, 36.63], [0.78, 1.79, 35.79], [-0.54, 3.83, 35.53], [1.64, 3.93, 34.69], [0.34, 5.88, 34.26], [0.74, 1.9, 33.49], [-0.53, 3.76, 33.23], [-9.66, 7.3, 32.31], [0.77, 5.25, 32.05], [-10.53, 5.18, 31.27], [-0.12, 3.22, 30.86], [-9.66, 7.23, 30.0], [0.74, 5.38, 29.75], [0.79, 1.79, 28.87], [-0.53, 3.81, 28.76], [1.62, 3.95, 27.72], [0.31, 5.94, 27.34], [0.57, 2.08, 26.66], [-0.72, 4.0, 26.63], [-0.43, 7.1, 39.01], [-1.71, 9.01, 38.91], [-1.42, 5.17, 38.16], [-2.75, 7.14, 37.79], [-0.55, 7.24, 36.85], [-1.86, 9.24, 36.63], [-1.82, 5.69, 35.79], [-3.14, 7.73, 35.53], [-0.96, 7.83, 34.69], [-2.26, 9.78, 34.26], [-1.86, 5.8, 33.49], [-3.13, 7.66, 33.23], [-0.56, 7.3, 32.31], [-1.83, 9.16, 32.05], [-1.43, 5.18, 31.27], [-2.73, 7.12, 30.87], [-0.56, 7.22, 30.01], [-1.89, 9.27, 29.76], [-1.84, 5.71, 28.88], [-3.14, 7.69, 28.77], [-0.99, 7.83, 27.75], [-2.3, 9.8, 27.35], [-2.04, 5.99, 26.58], [-3.34, 7.91, 26.64], [-6.93, 3.2, 39.01], [-8.21, 5.11, 38.91], [-4.02, 9.07, 38.16], [-9.25, 3.24, 37.79], [-7.06, 3.34, 36.85], [-8.36, 5.34, 36.63], [-4.42, 9.59, 35.79], [-9.65, 3.83, 35.53], [-7.47, 3.93, 34.69], [-8.76, 5.88, 34.26], [-4.46, 9.7, 33.49], [-9.63, 3.76, 33.23], [-7.06, 3.4, 32.31], [-8.33, 5.25, 32.05], [-4.04, 9.08, 31.28], [-9.21, 3.22, 30.87], [-7.07, 3.34, 29.99], [-8.36, 5.39, 29.74], [-4.42, 9.6, 28.88], [-9.62, 3.81, 28.78], [-7.45, 3.95, 27.69], [-8.65, 5.98, 27.29], [-4.69, 9.87, 26.65], [-9.8, 4.05, 26.66], [-3.68, 5.15, 39.01], [-4.96, 7.06, 38.91], [-4.67, 3.22, 38.16], [-6.0, 5.19, 37.79], [-3.81, 5.29, 36.85], [-5.11, 7.29, 36.63], [-5.07, 3.74, 35.79], [-6.39, 5.78, 35.53], [-4.22, 5.88, 34.69], [-5.51, 7.83, 34.26], [-5.11, 3.85, 33.49], [-6.38, 5.71, 33.23], [-3.81, 5.35, 32.31], [-5.08, 7.21, 32.05], [-4.7, 3.25, 31.28], [-6.01, 5.2, 30.81], [-3.81, 5.29, 30.01], [-5.16, 7.31, 29.75], [-5.1, 3.78, 28.92], [-6.44, 5.83, 28.53], [-4.23, 5.89, 27.74], [-5.65, 7.81, 27.31], [-5.24, 3.97, 26.7], [-6.24, 5.85, 26.06], [-6.28, 9.05, 39.01], [-7.56, 10.96, 38.91], [-7.27, 7.12, 38.16], [-8.6, 9.09, 37.79], [-6.41, 9.19, 36.85], [-7.71, 11.19, 36.63], [-7.67, 7.64, 35.79], [2.71, 5.78, 35.53], [-6.82, 9.78, 34.69], [3.59, 7.83, 34.26], [-7.71, 7.75, 33.49], [2.72, 5.71, 33.23], [-6.41, 9.25, 32.31], [-7.68, 11.11, 32.05], [-7.3, 7.15, 31.28], [-8.61, 9.1, 30.82], [-6.39, 9.19, 30.02], [-7.75, 11.2, 29.76], [-7.7, 7.71, 28.93], [2.67, 5.83, 28.51], [-6.8, 9.82, 27.78], [3.47, 7.79, 27.33], [-7.92, 8.05, 26.75], [2.29, 5.82, 26.03]], "relaxed_positions_A": [[-7.8, 7.8, 7.07], [-5.86, 5.84, 7.21], [-5.85, 5.85, 9.8], [-7.81, 7.81, 9.74], [-7.8, 7.8, 12.58], [-5.85, 5.85, 12.58], [-5.85, 5.85, 15.34], [-7.8, 7.8, 15.34], [-7.8, 7.8, 18.09], [-5.85, 5.85, 18.09], [-5.86, 5.83, 20.81], [-7.8, 7.79, 20.88], [-7.86, 3.79, 23.74], [-6.03, 5.87, 24.31], [-7.8, 11.7, 7.07], [-5.86, 9.74, 7.21], [-5.85, 9.76, 9.8], [-0.01, 0.0, 9.74], [-7.8, 11.7, 12.58], [-5.85, 9.75, 12.58], [-5.85, 9.75, 15.34], [-7.8, 11.7, 15.34], [3.9, 7.8, 18.09], [-5.85, 9.75, 18.09], [-5.85, 9.77, 20.86], [3.82, 7.75, 20.89], [-7.81, 7.77, 23.59], [-5.83, 9.75, 23.36], [-3.9, 7.8, 7.07], [-1.96, 5.84, 7.21], [-1.95, 5.85, 9.8], [-3.91, 7.81, 9.74], [-3.9, 7.8, 12.58], [-1.95, 5.85, 12.58], [-1.95, 5.85, 15.34], [-3.9, 7.8, 15.34], [-3.9, 7.8, 18.09], [-1.95, 5.85, 18.09], [-1.95, 5.85, 20.86], [-3.98, 7.74, 20.91], [-3.77, 3.86, 23.69], [-1.97, 5.86, 23.38], [-7.8, 3.9, 7.07], [-1.96, 9.74, 7.21], [-5.85, 1.95, 9.8], [-7.81, 3.9, 9.74], [-7.8, 3.9, 12.58], [-1.95, 9.75, 12.58], [-1.95, 9.75, 15.34], [-7.8, 3.9, 15.34], [-7.8, 3.9, 18.09], [-1.95, 9.75, 18.09], [-5.85, 1.96, 20.86], [-7.74, 3.94, 20.9], [-3.9, 7.84, 23.66], [-1.97, 9.67, 23.36], [-0.0, 3.9, 7.07], [-9.76, 5.84, 7.21], [-9.75, 5.85, 9.8], [-0.01, 3.9, 9.74], [0.0, 3.9, 12.58], [-9.75, 5.85, 12.58], [-9.75, 5.85, 15.34], [0.0, 3.9, 15.34], [0.0, 3.9, 18.09], [-9.75, 5.85, 18.09], [-9.78, 5.81, 20.85], [0.06, 3.95, 20.91], [-11.66, 3.97, 23.76], [-9.78, 5.87, 23.35], [-0.0, 7.8, 7.07], [1.95, 5.84, 7.21], [1.95, 5.85, 9.8], [-0.01, 7.81, 9.74], [0.0, 7.8, 12.58], [1.95, 5.85, 12.58], [1.95, 5.85, 15.34], [0.0, 7.8, 15.34], [0.0, 7.8, 18.09], [1.95, 5.85, 18.09], [1.95, 5.86, 20.83], [0.06, 7.74, 20.92], [-0.03, 3.85, 23.64], [2.15, 5.8, 24.24], [-3.9, 3.9, 7.07], [-1.96, 1.94, 7.21], [-1.95, 1.95, 9.8], [-3.91, 3.9, 9.74], [-3.9, 3.9, 12.58], [-1.95, 1.95, 12.58], [-1.95, 1.95, 15.34], [-3.9, 3.9, 15.34], [-3.9, 3.9, 18.09], [-1.95, 1.95, 18.09], [-1.96, 1.92, 20.86], [-3.97, 3.95, 20.91], [-0.17, 7.84, 23.73], [-1.96, 2.02, 23.37], [-1.09, 1.29, 39.09], [-2.37, 3.19, 38.99], [1.83, 7.15, 38.24], [-3.41, 1.32, 37.87], [-1.21, 1.42, 36.93], [-2.52, 3.43, 36.71], [1.42, 7.68, 35.87], [-3.8, 1.91, 35.61], [-1.62, 2.01, 34.77], [-2.92, 3.96, 34.34], [1.38, 7.79, 33.57], [-3.79, 1.85, 33.31], [-1.22, 1.48, 32.39], [-2.49, 3.34, 32.13], [1.8, 7.19, 31.35], [-3.41, 1.33, 30.94], [-1.19, 1.41, 30.08], [-2.53, 3.44, 29.84], [1.41, 7.71, 29.01], [-3.82, 1.92, 28.76], [-1.59, 1.99, 27.8], [-2.92, 3.97, 27.46], [1.31, 7.89, 26.77], [-3.87, 1.98, 26.6], [-9.54, 7.14, 39.09], [0.88, 5.14, 38.99], [-10.53, 5.2, 38.24], [-0.16, 3.28, 37.87], [-9.66, 7.27, 36.93], [0.73, 5.38, 36.71], [0.77, 1.83, 35.87], [-0.55, 3.86, 35.61], [1.63, 3.96, 34.77], [0.33, 5.91, 34.34], [0.73, 1.94, 33.57], [-0.54, 3.8, 33.31], [-9.67, 7.33, 32.39], [0.76, 5.29, 32.13], [-10.55, 5.22, 31.33], [-0.14, 3.27, 30.93], [-9.66, 7.25, 30.08], [0.75, 5.39, 29.82], [0.78, 1.82, 28.94], [-0.56, 3.86, 28.78], [1.62, 3.94, 27.78], [0.3, 5.93, 27.47], [0.67, 2.04, 26.68], [-0.64, 3.94, 26.62], [-0.44, 7.14, 39.09], [-1.72, 9.04, 38.99], [-1.42, 5.2, 38.24], [-2.76, 7.18, 37.87], [-0.56, 7.27, 36.93], [-1.87, 9.28, 36.71], [-1.83, 5.73, 35.87], [-3.15, 7.76, 35.61], [-0.97, 7.86, 34.77], [-2.27, 9.81, 34.34], [-1.87, 5.84, 33.57], [-3.14, 7.7, 33.31], [-0.57, 7.33, 32.39], [-1.84, 9.19, 32.13], [-1.44, 5.23, 31.34], [-2.75, 7.17, 30.94], [-0.56, 7.25, 30.08], [-1.89, 9.29, 29.84], [-1.85, 5.75, 28.97], [-3.14, 7.74, 28.79], [-0.96, 7.83, 27.79], [-2.27, 9.81, 27.46], [-1.97, 5.94, 26.65], [-3.28, 7.87, 26.65], [-6.94, 3.24, 39.09], [-8.22, 5.14, 38.99], [-4.02, 9.1, 38.24], [-9.26, 3.28, 37.87], [-7.06, 3.37, 36.93], [-8.37, 5.38, 36.71], [-4.43, 9.63, 35.87], [-9.65, 3.86, 35.61], [-7.47, 3.96, 34.77], [-8.77, 5.91, 34.34], [-4.47, 9.74, 33.57], [-9.64, 3.8, 33.31], [-7.07, 3.43, 32.39], [-8.34, 5.29, 32.13], [-4.05, 9.12, 31.34], [-9.24, 3.27, 30.94], [-7.06, 3.37, 30.07], [-8.35, 5.41, 29.81], [-4.42, 9.62, 28.96], [-9.62, 3.85, 28.81], [-7.45, 3.93, 27.76], [-8.68, 5.97, 27.4], [-4.6, 9.83, 26.7], [-9.74, 3.99, 26.66], [-3.69, 5.19, 39.09], [-4.97, 7.09, 38.99], [-4.68, 3.25, 38.24], [-6.01, 5.23, 37.87], [-3.81, 5.32, 36.93], [-5.12, 7.33, 36.71], [-5.08, 3.78, 35.87], [-6.4, 5.81, 35.61], [-4.22, 5.91, 34.77], [-5.52, 7.86, 34.34], [-5.12, 3.89, 33.57], [-6.39, 5.75, 33.31], [-3.82, 5.38, 32.39], [-5.09, 7.24, 32.13], [-4.71, 3.29, 31.34], [-6.03, 5.25, 30.89], [-3.81, 5.31, 30.08], [-5.16, 7.32, 29.81], [-5.11, 3.82, 28.99], [-6.45, 5.86, 28.51], [-4.19, 5.9, 27.79], [-5.62, 7.82, 27.4], [-5.17, 3.94, 26.76], [-6.21, 5.8, 26.09], [-6.29, 9.09, 39.09], [-7.57, 10.99, 38.99], [-7.28, 7.15, 38.24], [-8.61, 9.13, 37.87], [-6.41, 9.22, 36.93], [-7.72, 11.23, 36.71], [-7.68, 7.68, 35.87], [2.7, 5.81, 35.61], [-6.82, 9.81, 34.77], [3.58, 7.86, 34.34], [-7.72, 7.79, 33.57], [2.71, 5.75, 33.31], [-6.42, 9.29, 32.39], [-7.69, 11.14, 32.13], [-7.31, 7.2, 31.34], [-8.63, 9.15, 30.89], [-6.4, 9.21, 30.09], [-7.75, 11.22, 29.82], [-7.71, 7.74, 28.99], [2.66, 5.86, 28.49], [-6.76, 9.83, 27.83], [3.52, 7.8, 27.39], [-7.89, 8.04, 26.79], [2.27, 5.77, 26.05]], "largest_force_eV_per_A": 0.062}, "notes_on_the_results": {"warnings": ["Co₂Si relaxed to a volume 6% under that of the measured structure from which it started."]}, "run_times": ["structure search with the learned potential PET-MAD and D3 (242 atoms): 517 s on 16 vCPUs (AMD EPYC).", "r²SCAN+rVV10 potentials and edges of a bulk crystal in our DFT code (2 atoms): 4 s on 16 vCPUs (AMD EPYC).", "HSE06 band edges of a bulk crystal in our DFT code (2 atoms): 5 s on 16 vCPUs (AMD EPYC).", "r²SCAN+rVV10 relaxation of a slab in our DFT code, 3 runs (98 to 242 atoms): 73 to 1,337 s each on 16 vCPUs (AMD EPYC, Intel Xeon).", "r²SCAN+rVV10 single point of a slab in our DFT code (242 atoms): 752 s on 60 vCPUs (Intel Xeon).", "r²SCAN+rVV10 single point of a slab in our DFT code, 2 runs (98 to 144 atoms): 163 to 164 s each on 16 vCPUs (AMD EPYC)."]}